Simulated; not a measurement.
{"material": "amorphous SiO₂/largely crystalline HfO₂ with an oxide layer of 50% Ce and 50% Li", "family": "dipole layers between amorphous silica and largely crystalline hafnia", "design": {"dopant": "Li", "codopant": "Ce", "share": 50}, "added_cations_1e14_per_cm2": {"Ce": 3.63, "Li": 3.63}, "method": "Learned potentials made this structure. NEP89 quenched the two films, and PET-MAD relaxed them, and then, with every mass set to 25 u, melted the middle of the stack at 5000 K, held it at 3200 K for 4.5 ps, cooled it to 1400 K in 9 ps and then to 100 K, and relaxed it. r²SCAN at 500 eV (PAW, Γ point, dipole correction) then relaxed it for up to 12 steps, towards 0.12 eV/Å. Atoms tagged 0 stayed where the potentials put them, and those tagged 2 moved as one body. The undoped stacks' and crystalline oxides' values were calculated beforehand in the DFT code, with the same PAW files. A threshold shift is the vacuum step of a blank, which is the same stack with a layer of HfO₂, less this stack's.", "check_against_measurements": "This method missed its check: for six elements, differences between mean shifts were 0.32 V off, where 0.25 was allowed and predicting no change gives 0.44. That supports a large change's direction, and not its size. The other quantities are unchecked. No measured shift was compared for Ce. No measured shift was compared for Li.", "limits": "There is no silicon channel, gate metal or fixed charge, and the layer was put at the interface by hand. The potentials have no explicit long-range electrostatics. PET-MAD's energies favour large dipoles more than r²SCAN's do, so it probably exaggerates differences between layers. The slab's free faces can set its gap. The melt's height is fixed by an assumed volume for each oxide, which the added thickness mostly repeats.", "note": "This is one small glass. Its step scatters from glass to glass by 0.6 to 1.2 V, depending on the layer, so only the mean of many is a prediction. A state's shares are as the DFT code divides it among the atoms, and another division would give other shares.", "zero_of_the_shifts": "The blank only adds HfO₂ to HfO₂, which should shift nothing, yet its vacuum step lies 0.26 ± 0.05 V from that of the stack with no layer, for an unknown cause. So the zero of these shifts is unsure by about that much, and those from the blank were mostly more negative than the measured ones.", "threshold_shift_of_all_cells_V": {"mean": -0.729, "standard_error": 0.064, "cells": 121, "mean_from_the_stack_with_no_layer": -0.467}, "r2SCAN": {"vacuum_step_hafnia_less_silica_eV": -1.482, "slab_gap_eV": 0.665, "highest_filled_state_shares": {"O": 0.93, "Si": 0.05, "Hf": 0.0, "Li": 0.02, "Ce": 0.0}, "lowest_empty_state_shares": {"O": 0.04, "Si": 0.0, "Hf": 0.0, "Li": 0.0, "Ce": 0.96}, "threshold_shift_V": 0.506, "largest_force_left_eV_per_angstrom": 0.08, "dopants": {"Ce": {"effective_coordination_number": 4.53, "oxygen_bond_angstrom": 2.192, "share_of_its_oxygens_on_Si": 0.25, "share_of_its_oxygens_on_Hf": 0.8}, "Li": {"effective_coordination_number": 2.88, "oxygen_bond_angstrom": 1.933, "share_of_its_oxygens_on_Si": 0.31, "share_of_its_oxygens_on_Hf": 0.69}}, "Si_O_Si_bridges": 44, "oxygens_on_one_Si": 8, "O_O_bonds": 0}, "structure_from_the_learned_potentials": {"cell_angstrom": [10.5, 10.5, 29.0], "elements": "O O O O O O Si O Si Si Si O O O O O Si Si Si O O O O O O Si Si Si O O O Si O O O O Si O O O O Si O O O O Si Si O O Si Si O O Si O O O O O Si Si Si Si O O O Si O O O Si O O Hf O O Hf O Hf O O O Hf O Hf O O O O Hf O Hf Hf Hf Hf O O O O O O Hf O O O Hf O Hf O O O O Hf O O Hf Hf O O O Hf O O Hf O Hf O O O Hf Hf O O O Hf Hf O O O O Hf O O O Li O Ce O O Ce O O Ce Ce O O O Li Li O Li", "tags": "101110011011010001010010011000100001011110010000100011110011111001010101211122122221221112212111211211222111121122221212211221122111221221112221111111111111111111", "positions_angstrom": [[5.449, 2.72, 11.156], [5.072, 6.774, 6.651], [5.934, 4.617, 9.637], [7.828, 2.597, 10.015], [9.911, 1.186, 12.215], [7.881, 7.636, 6.314], [1.552, 8.604, 6.657], [4.815, 6.88, 10.161], [4.456, 5.337, 9.82], [4.148, 9.952, 6.489], [7.239, 9.914, 11.402], [0.866, 6.698, 10.171], [2.979, 3.093, 6.559], [1.844, 1.896, 11.768], [3.766, 5.393, 8.381], [9.77, 1.144, 8.746], [4.413, 2.364, 6.79], [4.876, 1.3, 11.598], [8.202, 1.289, 9.15], [6.793, 6.532, 16.189], [1.189, 4.68, 8.14], [5.832, 3.13, 6.482], [1.318, 10.034, 12.868], [2.469, 7.542, 7.521], [9.342, 5.638, 5.593], [0.171, 5.751, 11.357], [2.632, 2.3, 13.147], [9.357, 4.074, 6.04], [6.7, 7.83, 8.506], [0.802, 9.751, 7.52], [9.998, 4.788, 10.159], [0.252, 5.694, 9.001], [4.373, 0.968, 5.942], [9.897, 6.681, 8.001], [2.63, 5.498, 6.058], [7.751, 1.66, 14.043], [3.447, 0.871, 8.943], [8.537, 3.073, 17.804], [0.728, 10.234, 10.309], [7.532, 4.241, 11.834], [9.435, 6.155, 12.323], [7.42, 2.819, 6.762], [1.883, 1.278, 8.76], [3.491, 4.708, 10.917], [0.444, 3.66, 5.952], [4.423, 2.023, 8.378], [1.805, 4.212, 6.684], [0.62, 0.262, 8.76], [0.566, 9.872, 15.396], [3.784, 10.035, 8.082], [9.432, 7.019, 6.461], [6.34, 7.835, 6.928], [4.076, 1.494, 12.985], [7.353, 6.644, 10.897], [6.286, 7.521, 10.053], [1.307, 5.215, 12.314], [8.34, 2.939, 5.354], [7.462, 1.465, 7.695], [6.203, 0.502, 12.077], [3.965, 0.604, 10.463], [2.946, 5.168, 12.431], [7.861, 5.82, 12.191], [7.19, 5.374, 15.151], [3.541, 6.37, 7.106], [8.438, 3.956, 7.438], [7.758, 10.495, 9.969], [2.795, 9.296, 5.784], [6.686, 3.571, 10.606], [5.598, 9.187, 6.364], [6.113, 8.838, 10.942], [0.24, 7.899, 5.917], [0.83, 0.581, 11.717], [7.731, 3.099, 21.628], [3.407, 10.104, 17.948], [2.607, 6.587, 19.521], [3.805, 6.513, 17.829], [7.73, 10.1, 21.629], [3.892, 1.345, 22.125], [0.551, 0.008, 18.93], [1.226, 6.594, 23.22], [7.774, 1.347, 23.585], [10.258, 6.596, 21.826], [10.258, 3.096, 21.828], [7.558, 3.322, 19.514], [2.521, 4.845, 23.596], [1.227, 3.094, 23.221], [3.074, 3.822, 13.361], [1.509, 8.066, 18.813], [8.592, 1.374, 19.832], [7.774, 4.847, 23.583], [6.481, 3.094, 23.215], [9.502, 1.523, 16.053], [9.144, 4.846, 22.113], [2.379, 3.207, 19.394], [7.808, 2.627, 15.75], [7.475, 9.939, 19.534], [0.08, 1.345, 23.641], [6.652, 5.206, 19.022], [3.755, 4.75, 19.933], [5.334, 1.344, 23.646], [3.46, 3.018, 17.626], [5.835, 0.278, 19.045], [1.227, 10.094, 23.221], [0.08, 4.846, 23.642], [2.48, 6.598, 21.639], [3.257, 1.378, 19.869], [7.574, 8.32, 16.773], [8.97, 4.832, 19.966], [4.711, 1.246, 17.712], [10.257, 10.094, 21.83], [5.672, 8.991, 16.431], [7.887, 9.38, 15.148], [5.005, 10.095, 21.833], [6.481, 6.594, 23.214], [2.521, 1.348, 23.598], [5.334, 8.344, 23.646], [3.923, 8.392, 17.077], [9.144, 1.345, 22.113], [0.706, 2.663, 18.392], [2.479, 3.099, 21.638], [7.732, 6.599, 21.628], [8.043, 6.68, 19.461], [5.818, 2.867, 18.644], [2.522, 8.347, 23.595], [3.893, 8.344, 22.124], [8.984, 8.391, 20.088], [2.455, 10.102, 14.62], [5.334, 4.845, 23.646], [7.773, 8.346, 23.583], [1.316, 5.076, 19.155], [2.302, 9.891, 19.558], [9.796, 1.242, 18.035], [0.08, 8.344, 23.643], [5.005, 3.095, 21.833], [1.152, 4.571, 16.215], [6.481, 10.094, 23.215], [9.145, 8.345, 22.113], [3.684, 8.331, 20.079], [6.321, 1.434, 16.429], [6.766, 8.122, 18.761], [5.005, 6.594, 21.832], [3.892, 4.844, 22.125], [2.479, 10.101, 21.639], [7.165, 6.013, 13.64], [3.668, 6.427, 12.966], [8.556, 2.44, 12.414], [2.748, 8.397, 15.637], [10.3, 4.801, 17.456], [8.294, 9.454, 12.463], [3.986, 0.604, 15.761], [5.803, 0.029, 14.625], [8.601, 4.579, 15.426], [4.314, 9.461, 13.726], [9.573, 10.487, 14.169], [5.066, 4.702, 17.676], [8.557, 9.95, 17.844], [6.167, 4.149, 15.6], [9.04, 6.959, 17.731], [4.306, 7.994, 12.54], [2.139, 2.988, 15.892], [1.93, 1.712, 14.463], [10.244, 8.675, 18.527]]}, "structure_after_r2SCAN": {"cell_angstrom": [10.5, 10.5, 29.0], "elements": "O O O O O O Si O Si Si Si O O O O O Si Si Si O O O O O O Si Si Si O O O Si O O O O Si O O O O Si O O O O Si Si O O Si Si O O Si O O O O O Si Si Si Si O O O Si O O O Si O O Hf O O Hf O Hf O O O Hf O Hf O O O O Hf O Hf Hf Hf Hf O O O O O O Hf O O O Hf O Hf O O O O Hf O O Hf Hf O O O Hf O O Hf O Hf O O O Hf Hf O O O Hf Hf O O O O Hf O O O Li O Ce O O Ce O O Ce Ce O O O Li Li O Li", "tags": "101110011011010001010010011000100001011110010000100011110011111001010101211122122221221112212111211211222111121122221212211221122111221221112221111111111111111111", "positions_angstrom": [[5.43, 2.704, 11.202], [5.072, 6.774, 6.651], [5.904, 4.58, 9.637], [7.8, 2.583, 10.023], [9.838, 1.096, 12.198], [7.881, 7.636, 6.314], [1.552, 8.604, 6.657], [4.794, 6.844, 10.181], [4.43, 5.304, 9.827], [4.148, 9.952, 6.489], [7.195, 9.887, 11.371], [0.843, 6.669, 10.202], [2.979, 3.093, 6.559], [1.79, 1.805, 11.769], [3.766, 5.393, 8.381], [9.77, 1.144, 8.746], [4.413, 2.364, 6.79], [4.848, 1.279, 11.613], [8.202, 1.289, 9.15], [6.566, 6.397, 16.184], [1.189, 4.68, 8.14], [5.832, 3.13, 6.482], [1.24, 9.935, 12.85], [2.469, 7.542, 7.521], [9.342, 5.638, 5.593], [0.12, 5.692, 11.348], [2.571, 2.206, 13.149], [9.357, 4.074, 6.04], [6.7, 7.83, 8.506], [0.802, 9.751, 7.52], [9.959, 4.77, 10.122], [0.252, 5.694, 9.001], [4.373, 0.968, 5.942], [9.897, 6.681, 8.001], [2.63, 5.498, 6.058], [7.667, 1.564, 14.02], [3.447, 0.871, 8.943], [8.321, 2.958, 17.788], [0.712, 10.191, 10.288], [7.497, 4.227, 11.841], [9.393, 6.107, 12.326], [7.42, 2.819, 6.762], [1.883, 1.278, 8.76], [3.446, 4.653, 10.895], [0.444, 3.66, 5.952], [4.423, 2.023, 8.378], [1.805, 4.212, 6.684], [0.62, 0.262, 8.76], [0.473, 9.77, 15.393], [3.784, 10.035, 8.082], [9.432, 7.019, 6.461], [6.34, 7.835, 6.928], [4.034, 1.427, 12.996], [7.318, 6.637, 10.909], [6.258, 7.502, 10.043], [1.242, 5.107, 12.29], [8.34, 2.939, 5.354], [7.462, 1.465, 7.695], [6.166, 0.462, 12.072], [3.955, 0.597, 10.46], [2.882, 5.075, 12.415], [7.811, 5.803, 12.203], [7.016, 5.272, 15.126], [3.541, 6.37, 7.106], [8.438, 3.956, 7.438], [7.757, 10.492, 9.968], [2.795, 9.296, 5.784], [6.656, 3.548, 10.62], [5.598, 9.187, 6.364], [6.057, 8.843, 10.88], [0.24, 7.899, 5.917], [0.762, 0.506, 11.719], [7.442, 2.959, 21.605], [3.204, 10.011, 17.916], [2.39, 6.444, 19.484], [3.646, 6.375, 17.826], [7.441, 9.96, 21.606], [3.603, 1.206, 22.102], [0.316, -0.157, 18.92], [0.938, 6.454, 23.197], [7.485, 1.208, 23.562], [9.97, 6.456, 21.803], [9.969, 2.956, 21.805], [7.32, 3.184, 19.483], [2.232, 4.705, 23.573], [0.938, 2.954, 23.198], [3.013, 3.73, 13.339], [1.348, 7.93, 18.699], [8.349, 1.246, 19.82], [7.485, 4.707, 23.56], [6.192, 2.954, 23.192], [9.343, 1.4, 16.07], [8.855, 4.706, 22.09], [2.162, 3.067, 19.371], [7.657, 2.508, 15.725], [7.238, 9.799, 19.51], [-0.208, 1.205, 23.618], [6.386, 5.068, 18.988], [3.515, 4.612, 19.905], [5.046, 1.204, 23.623], [3.242, 2.871, 17.59], [5.629, 0.182, 19.0], [0.938, 9.954, 23.198], [-0.209, 4.706, 23.619], [2.192, 6.458, 21.616], [3.01, 1.242, 19.882], [7.38, 8.202, 16.752], [8.699, 4.694, 19.94], [4.533, 1.12, 17.627], [9.968, 9.955, 21.807], [5.507, 8.904, 16.414], [7.752, 9.235, 15.126], [4.716, 9.955, 21.81], [6.192, 6.454, 23.191], [2.233, 1.208, 23.574], [5.045, 8.204, 23.623], [3.776, 8.276, 17.114], [8.855, 1.205, 22.09], [0.481, 2.532, 18.406], [2.19, 2.96, 21.615], [7.443, 6.459, 21.605], [7.773, 6.541, 19.441], [5.599, 2.754, 18.55], [2.233, 8.207, 23.572], [3.605, 8.205, 22.1], [8.726, 8.244, 20.066], [2.346, 9.966, 14.61], [5.045, 4.705, 23.623], [7.484, 8.206, 23.56], [1.083, 4.953, 19.137], [2.088, 9.767, 19.519], [9.581, 1.105, 18.054], [-0.209, 8.204, 23.62], [4.716, 2.955, 21.81], [0.936, 4.407, 16.196], [6.192, 9.954, 23.192], [8.856, 8.205, 22.09], [3.445, 8.201, 20.051], [6.166, 1.322, 16.364], [6.514, 7.992, 18.735], [4.717, 6.454, 21.808], [3.603, 4.704, 22.102], [2.19, 9.961, 21.616], [7.083, 5.979, 13.642], [3.599, 6.33, 12.964], [8.509, 2.36, 12.425], [2.673, 8.254, 15.628], [10.087, 4.682, 17.439], [8.207, 9.362, 12.446], [3.847, 0.474, 15.715], [5.695, -0.113, 14.57], [8.425, 4.483, 15.428], [4.185, 9.358, 13.648], [9.456, 10.373, 14.163], [4.853, 4.563, 17.584], [8.33, 9.82, 17.824], [5.989, 4.03, 15.511], [8.804, 6.806, 17.73], [4.144, 7.909, 12.437], [1.909, 2.815, 15.928], [1.844, 1.604, 14.442], [10.038, 8.521, 18.51]]}, "run_times": ["melt and quench of 2 cells with the learned potential PET-MAD, 64 runs (162 atoms): 2,129 to 5,358 s each on 4 vCPUs (AMD EPYC, Intel Xeon).", "r²SCAN relaxation, 128 runs (162 atoms): 332 to 5,263 s each on 16 vCPUs (AMD EPYC, Intel Xeon).", "HSE06 single point, 4 runs (162 atoms): 456 to 1,578 s each on 16 vCPUs (AMD EPYC, Intel Xeon)."]}